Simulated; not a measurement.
{"material": "amorphous Si₇₉Ti₂₁ oxide", "family": "silicate glasses and oxynitrides", "design": {"base": "Si", "second": "Ti", "second_percent": 21, "third": null, "third_percent": 0, "fourth": null, "fourth_percent": 0, "nitrogen": 0}, "nominal_atomic_percent": {"O": 66.67, "Si": 26.33, "Ti": 7.0}, "method": "One cell of this glass, which learned potentials quenched from the melt and DFT then relaxed. One cell's values scatter about the glass's. Springs kept the hot anions from pairing. So fast a quench leaves more disorder than a real glass has, and the composition may really crystallise or unmix. VASP then calculated the cells in r²SCAN+rVV10 at one k-point, without spin. A cell counts as relaxed if no force is over 0.15 eV/Å. A learned potential proposes how the ions follow a strain or a field, and directions in which it slides are pinned. That can leave one cell's modulus a fifth too high. The moduli are Voigt's averages, an upper bound. Neighbours are counted within 1.32 times the cation's usual distance to its three nearest anions, and their means are over the cations. The mean bond length averages each kind of bond's median. The formation energy is from the elements' crystals and molecules, whose runs had their own cutoff and k-meshes, with no correction. The electrons' responses are plain r²SCAN's. The spectrum is of independent electrons on a finer mesh, with the empty bands raised by HSE06's shift. Tauc's line is fitted where α is 30,000 to 200,000 per cm, and no gap is given where it ends well below the cells' lowest transitions. The index is at 633 nm, from ε∞ in a finite field, with that spectrum's dispersion.", "check_against_measurements": {"summary": "Against measurements on dense films and bulk glasses of oxides and oxynitrides, this method's mean error, and its root-mean-square error in a change, were: density 1% low and 5% (45 cases); Young's modulus 18% low and 21% (29 cases); index 1% high and 3% (34 cases); dielectric constant κ 3% low and 37% (76 cases); Tauc gap 13% low and 23% (31 cases, and 1 with no value). Over amorphous materials of all sorts, they were 1% high and 2% for 50 bond lengths, and 1% high and 13% for 53 coordination numbers. No formation energy or thermal conductivity was compared.", "properties": {"density": {"bar": "met", "least_change_taken_as_resolved": "12%"}, "Young's modulus": {"bar": "missed, with an error in a change of 21% (23% among films), against a bar of 11% and 64% for predicting no change", "least_change_taken_as_resolved": "26%"}, "refractive index": {"bar": "missed, with an error in a change of 4.1% among films, against a bar of 3.5% and 19% for predicting no change", "least_change_taken_as_resolved": "7%"}, "dielectric constant κ": {"bar": "missed, with an error in a change of 37% (45% among films), against a bar of 15% and 90% for predicting no change", "least_change_taken_as_resolved": "57%"}, "Tauc gap": {"bar": "missed, with an error in a change of 23%, against a bar of 9% and 39% for predicting no change", "least_change_taken_as_resolved": "26%"}, "mean bond length": {"bar": "missed, with an error in a change of 2.7% among films, against a bar of 2% and 22% for predicting no change", "least_change_taken_as_resolved": "4%"}, "mean coordination number": {"bar": "missed, with an error in a change of 13% (15% among films), against a bar of 10% and 69% for predicting no change", "least_change_taken_as_resolved": "17%"}}}, "atoms_in_the_cell": {"O": 68, "Si": 27, "Ti": 7}, "density_g_per_cm3": 2.257, "youngs_modulus_gpa": 56.253, "mean_coordination": 4.0, "mean_bond_length_angstrom": 1.661, "formation_energy_ev_per_atom": -3.038, "static_dielectric_constant": 4.583, "refractive_index": 1.548, "tauc_gap_ev": 5.387, "bulk_modulus_gpa": 32.782, "shear_modulus_gpa": 23.168, "electronic_dielectric_constant": 2.351, "hse06_gap_between_levels_at_gamma_ev": 5.486, "failures": [], "structure_from_the_learned_potential": {"cubic_cell_side_angstrom": 11.677, "positions_angstrom": {"O": [[5.367, 4.596, 4.933], [6.037, 7.804, 10.778], [6.682, 0.941, 1.635], [9.056, 11.391, 11.495], [3.224, 4.064, 0.675], [9.409, 4.419, 11.017], [3.578, 8.444, 6.802], [2.841, 4.201, 5.257], [10.924, 2.406, 0.201], [3.725, 2.32, 10.295], [2.226, 4.344, 9.375], [5.649, 0.908, 10.994], [10.863, 1.124, 4.512], [5.714, 3.198, 0.757], [3.323, 8.315, 0.762], [7.645, 0.44, 9.332], [10.913, 8.672, 9.234], [1.392, 9.165, 10.755], [6.921, 2.742, 6.799], [3.793, 8.746, 9.861], [3.365, 10.805, 11.396], [0.991, 1.817, 9.088], [5.286, 0.523, 5.859], [1.154, 3.505, 7.15], [11.288, 0.03, 1.176], [4.149, 3.503, 3.063], [1.48, 9.349, 8.116], [10.429, 6.949, 1.625], [7.436, 1.734, 4.015], [5.941, 10.268, 9.925], [5.221, 8.48, 2.936], [2.046, 8.8, 3.223], [1.677, 9.815, 5.588], [11.108, 0.678, 7.337], [6.795, 10.929, 3.598], [1.584, 1.291, 0.081], [3.6, 6.093, 3.414], [5.796, 9.252, 5.682], [7.955, 7.95, 1.858], [1.602, 1.93, 4.997], [4.741, 5.455, 10.396], [3.384, 2.063, 6.893], [7.721, 5.118, 6.139], [6.95, 6.415, 3.984], [9.957, 9.564, 1.57], [1.246, 11.389, 3.558], [9.517, 6.402, 9.254], [7.282, 5.582, 10.488], [8.348, 4.169, 8.539], [1.372, 6.663, 1.61], [9.479, 3.056, 6.417], [7.956, 2.089, 11.287], [0.66, 2.024, 2.495], [9.012, 0.173, 2.454], [0.126, 11.096, 9.578], [5.889, 6.141, 1.073], [3.27, 11.076, 7.227], [9.235, 8.066, 11.229], [8.432, 0.411, 6.189], [11.436, 3.953, 9.622], [0.019, 4.729, 0.606], [11.557, 6.875, 10.961], [5.589, 6.724, 6.273], [10.036, 1.363, 9.615], [5.824, 8.373, 8.197], [3.878, 1.532, 1.416], [3.71, 10.622, 4.056], [5.146, 0.696, 8.43]], "Si": [[0.573, 9.562, 9.417], [2.148, 10.168, 4.084], [3.941, 4.679, 4.158], [0.023, 6.327, 0.807], [0.297, 1.475, 1.011], [6.082, 0.144, 9.607], [2.521, 9.666, 6.952], [10.3, 7.499, 10.143], [6.441, 5.714, 5.352], [10.903, 3.86, 11.168], [11.406, 0.817, 8.918], [9.802, 11.124, 1.243], [2.256, 2.934, 6.077], [2.959, 9.253, 11.165], [5.18, 8.194, 6.74], [6.525, 1.854, 0.34], [8.735, 0.91, 10.444], [5.965, 6.222, 11.118], [1.046, 3.418, 8.778], [8.638, 5.138, 9.79], [5.398, 8.783, 9.686], [7.519, 0.532, 2.927], [4.232, 3.117, 1.53], [0.683, 1.196, 3.893], [9.393, 8.116, 1.164], [4.228, 0.687, 7.089], [8.148, 3.807, 6.986]], "Ti": [[2.81, 7.457, 2.307], [10.001, 1.331, 6.08], [5.37, 9.927, 4.072], [3.318, 0.947, 11.483], [6.933, 1.312, 5.717], [3.553, 4.083, 10.556], [6.453, 7.199, 2.446]]}}, "structure_relaxed_by_dft": {"cubic_cell_side_angstrom": 11.709, "positions_angstrom": {"O": [[5.345, 4.623, 4.958], [6.058, 7.8, 10.789], [6.698, 1.097, 1.69], [9.06, 11.453, 11.534], [3.192, 4.074, 0.616], [9.454, 4.372, 11.021], [3.622, 8.494, 6.819], [2.832, 4.185, 5.231], [11.006, 2.396, 0.189], [3.747, 2.275, 10.327], [2.28, 4.307, 9.365], [5.684, 0.883, 11.056], [10.895, 1.152, 4.526], [5.68, 3.242, 0.671], [3.326, 8.285, 0.75], [7.656, 0.439, 9.357], [10.976, 8.664, 9.239], [1.41, 9.205, 10.782], [6.933, 2.711, 6.859], [3.817, 8.767, 9.89], [3.418, 10.796, 11.477], [0.988, 1.803, 9.131], [5.328, 0.503, 5.908], [1.173, 3.472, 7.164], [11.299, 0.016, 1.188], [4.174, 3.576, 3.013], [1.511, 9.397, 8.145], [10.414, 6.985, 1.614], [7.509, 1.787, 4.087], [5.966, 10.285, 9.977], [5.273, 8.558, 2.945], [2.08, 8.84, 3.208], [1.708, 9.827, 5.599], [11.142, 0.688, 7.359], [6.797, 11.046, 3.608], [1.603, 1.223, 0.083], [3.606, 6.136, 3.43], [5.835, 9.308, 5.689], [7.922, 7.938, 1.796], [1.627, 1.898, 5.012], [4.789, 5.44, 10.387], [3.42, 2.072, 6.905], [7.707, 5.092, 6.142], [6.946, 6.412, 3.966], [9.896, 9.611, 1.593], [1.239, 11.404, 3.58], [9.534, 6.404, 9.31], [7.336, 5.582, 10.624], [8.308, 4.202, 8.579], [1.329, 6.689, 1.638], [9.493, 3.058, 6.486], [7.963, 2.119, 11.288], [0.688, 2.0, 2.495], [9.018, 0.228, 2.451], [0.095, 11.109, 9.599], [5.808, 6.167, 1.081], [3.278, 11.123, 7.247], [9.277, 8.132, 11.237], [8.487, 0.404, 6.237], [11.518, 3.965, 9.661], [11.698, 4.747, 0.624], [11.582, 6.897, 11.003], [5.634, 6.771, 6.273], [10.056, 1.369, 9.639], [5.852, 8.418, 8.214], [3.88, 1.561, 1.416], [3.732, 10.661, 4.083], [5.144, 0.679, 8.487]], "Si": [[0.585, 9.583, 9.438], [2.169, 10.196, 4.095], [3.938, 4.702, 4.152], [11.693, 6.347, 0.821], [0.317, 1.443, 1.012], [6.096, 0.13, 9.655], [2.545, 9.701, 6.97], [10.333, 7.52, 10.165], [6.447, 5.727, 5.35], [10.958, 3.854, 11.198], [11.427, 0.809, 8.948], [9.799, 11.176, 1.254], [2.276, 2.919, 6.081], [2.979, 9.259, 11.2], [5.223, 8.241, 6.747], [6.537, 1.898, 0.324], [8.746, 0.926, 10.464], [5.974, 6.223, 11.159], [1.07, 3.399, 8.797], [8.653, 5.138, 9.846], [5.424, 8.801, 9.712], [7.543, 0.619, 2.954], [4.218, 3.153, 1.487], [0.688, 1.188, 3.907], [9.379, 8.154, 1.147], [4.254, 0.689, 7.123], [8.143, 3.802, 7.026]], "Ti": [[2.786, 7.464, 2.301], [10.033, 1.344, 6.106], [5.405, 9.991, 4.083], [3.343, 0.913, 11.528], [6.98, 1.287, 5.764], [3.603, 4.053, 10.544], [6.429, 7.219, 2.442]]}}, "run_times": ["melt and quench on the learned potential PET-MAD-S 1.6 (with VASP's single points, to correct its pressure), 5 runs (99 to 102 atoms): 6,214 to 8,529 s each on 4 vCPUs (AMD EPYC).", "r²SCAN+rVV10 relaxation in VASP, 6 runs (99 to 102 atoms): 261 to 1,755 s each on 16 vCPUs (AMD EPYC, Intel Xeon).", "r²SCAN response to a field in VASP, 4 runs (99 to 102 atoms): 995 to 1,999 s each on 16 vCPUs (AMD EPYC, Intel Xeon).", "r²SCAN response to a field in VASP (again, by damped steps, as the Born charges had missed their sum rule), 3 runs (99 to 102 atoms): 1,167 to 2,003 s each on 16 vCPUs (AMD EPYC, Intel Xeon).", "r²SCAN+rVV10 force constants in VASP, 4 runs (99 to 102 atoms): 426 to 1,009 s each on 16 vCPUs (AMD EPYC, Intel Xeon).", "r²SCAN+rVV10 elastic constants in VASP, 6 runs (99 to 102 atoms): 808 to 1,537 s each on 16 vCPUs (AMD EPYC, Intel Xeon).", "HSE06 levels in VASP, 4 runs (99 to 102 atoms): 139 to 212 s each on 16 vCPUs (AMD EPYC, Intel Xeon).", "r²SCAN optical spectrum in VASP, 4 runs (99 to 102 atoms): 468 to 891 s each on 16 vCPUs (AMD EPYC, Intel Xeon).", "r²SCAN response to a field in VASP (again, by damped steps, as the Born charges had missed their sum rule), with no result: 2,226 s on 16 vCPUs (AMD EPYC).", "melt and quench on the learned potential PET-MAD-S 1.6 (99 atoms): 4,673 s on 4 vCPUs (AMD EPYC)."]}